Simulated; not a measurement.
{"formula": "V2CrCo3Ga2", "space_group": "Pn-3m", "property": "electric field gradients and quadrupole couplings", "method": {"name": "r²SCAN", "program": "dft", "known_error": "In our tests on 74 crystals, none a known magnet or with a U, 83 quadrupole couplings lay typically 10% from the measured ones, but small ones can be far off, and in four salts with nearly degenerate d orbitals Fe's Mössbauer splittings were mostly 1.6 to 3 times too large."}, "notes": ["The gradients are for atoms at rest. Vzz is the tensor's principal value of largest size. A coupling is the size of eQVzz/h, for the isotope's tabulated quadrupole moment Q (Stone, IAEA, INDC(NDS)-0833, 2021).", "The gradients are those of the magnetic state, whose order, uneven filling of the orbitals or slight distortion can give a site a gradient or an asymmetry that the structure's symmetry forbids. Where it makes a site's atoms differ, the largest is given. An NQR line leaves out the hyperfine field of that order, which would split it.", "The remaining notes are on the crystal's structure and ground state.", "r²SCAN puts the magnetic metals Cr, Fe and Co too low in energy beside many of their compounds, so one that has been made can seem unstable, most of all where that element is among its competing phases.", "r²SCAN can give a metal moments that are too large, or that the real one lacks, and can choose the wrong order."], "caution": "Some of these results are doubtful; see the notes after them.", "values": {"sites": {"V": {"Vzz_1e21_V_per_m2": -0.73, "asymmetry": 0.0, "isotope": "51V", "quadrupole_coupling_size_MHz": 0.916, "highest_NQR_line_MHz": 0.196}, "Cr": {"Vzz_1e21_V_per_m2": 0.0}, "Co": {"Vzz_1e21_V_per_m2": -1.45, "asymmetry": 0.0, "isotope": "59Co", "quadrupole_coupling_size_MHz": 14.7, "highest_NQR_line_MHz": 3.15}, "Ga": {"Vzz_1e21_V_per_m2": -2.56, "asymmetry": 0.0, "Vzz_axis": "along ⟨111⟩ (towards a neighbouring Cr)", "isotope": "69Ga", "quadrupole_coupling_size_MHz": 10.6, "highest_NQR_line_MHz": 5.3}}}, "structure": {"origin_choice": 2, "cell": {"a": 5.756}, "sites": [["V", "4b", 0, 0, 0], ["Cr", "2a", 0.25, 0.25, 0.25], ["Co", "6d", 0.25, 0.75, 0.75], ["Ga", "4c", 0.5, 0.5, 0.5]], "relaxed_in": "r²SCAN", "starting_structure": "a calculated one, made by putting other elements into a structure from the Materials Project or the Crystallography Open Database and relaxing it with the learned potential PET-OMat"}, "ground_state": {"method": "r²SCAN", "program": "dft", "energy_above_hull_meV_per_atom": 25, "magnetic_order": "ferrimagnetic"}, "notes_on_the_results": {"notes": ["Among the atoms of Ga, Vzz lies along 4 different directions.", "By Löwdin's projections, Ga's p orbital along the axis of Vzz holds 0.99 electrons, and the two across it 0.96 each on average. These counts move charge from anions to cations, so they compare only between sites with like neighbours, and to about 0.03 electron. In our tests an imbalance of under 0.2 electron followed the gradient poorly.", "At V and Co, a coarser mesh of k-points may change the gradient by up to a quarter, or by 0.04 × 10²¹ V/m² where it is small."]}, "run_times": {"this_property": ["r²SCAN single point with electric field gradients, 2 runs (16 atoms, spin-polarised): 26 s (500 k-points) and 44 s (11×11×11 k-mesh) on 16 vCPUs (AMD EPYC).", "r²SCAN single point (16 atoms, 500 k-points, spin-polarised): 34 s on 16 vCPUs (AMD EPYC).", "Together these used 28 vCPU-minutes."]}}